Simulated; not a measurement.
{"formula": "HfPd2Au4", "space_group": "C2/m", "property": "band gap", "method": {"name": "HSE06, without phonons or spin–orbit coupling", "program": "dft", "known_error": "In our tests HSE06 closed several narrow gaps, of up to 0.3 eV, and an optical one of 0.75 eV. A zero can also be false where the real crystal has a lower symmetry."}, "values": {"band_gap_eV": 0.0, "band_gap_with_spin_orbit_eV": null}, "structure": {"cell": {"a": 8.183, "b": 7.944, "c": 3.915, "beta": 91.58}, "sites": [["Hf", "2a", 0, 0, 0], ["Pd", "4i", 0.2399, 0, 0.5022], ["Au", "4e", 0.25, 0.25, 0], ["Au", "4h", 0, 0.2682, 0.5]], "relaxed_in": "r²SCAN", "starting_structure": "a calculated one from the Alexandria database"}, "ground_state": {"method": "r²SCAN", "program": "dft", "energy_above_hull_meV_per_atom": 71, "band_gap_eV": 0.0, "band_gap_with_spin_orbit_eV": 0.0, "magnetic_order": "none"}, "notes_on_the_results": {"notes": ["HSE06 with spin–orbit coupling wasn't run, since so plain a metal would have no gap with it either.", "The remaining notes are on the crystal's structure and ground state.", "Another structure of this formula, one built by analogy with a form of Pd₂CuAu₄, in space group C2/m too but with its atoms arranged differently, lies 64 meV per atom below the crystal."]}, "run_times": {"this_property": ["HSE06 single point with band energies (7 atoms, 135 k-points, bands at 13 k-points): 39 s on 16 vCPUs (Intel Xeon)."]}}